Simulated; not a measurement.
{"material": "amorphous B₀.₇Sr₀.₃O₁.₃₅ on GaN", "family": "amorphous insulators on GaN and silicon carbide", "design": {"channel": "GaN", "host": "B", "guest": "Sr", "share": 0.3, "nitrogen": 0}, "what": "one periodic stack of amorphous B₀.₇Sr₀.₃O₁.₃₅ and GaN(0001), with two interfaces", "formula": "Ga120Sr16B38H18N120O82", "method": "Quenched from the melt with the learned potential PET-MAD, and partly relaxed in r²SCAN with the channel's inner planes held. The barriers use this stack's line-up, HSE06 edges for the channel, and dielectric-dependent PBE0 edges for the vibrating glass. The channel is two mirrored halves, whose backs are capped with hydrogen and face each other across a gap.", "check_against_measurements": {"summary": "Barriers for holes were compared with 18 photoemission values from three groups, mostly of simple oxides on GaN. A change of insulator within one group's values was 0.63 eV off, against 1.03 eV for predicting no change, but among the metal oxides alone it was hardly better than predicting no change. Barriers for electrons failed the same check (1.6 eV off, no better than no change), and oxynitrides, the interface's own dipole and the other properties are unchecked.", "properties": {"barrier for holes": {"bar": "missed, with an error in a change of 0.63 eV, where 0.5 was allowed and predicting no change gives 1.03", "least_change_taken_as_resolved": "0.65 eV"}}, "failed": {"barrier for electrons": "an error in a change of 1.63 eV, against a bar of 0.50 and 1.60 for predicting no change"}}, "known_limit": "Against 12 measured cases on GaN and SiC, ten of this method's conduction edges were within about 0.8 eV, as often high as low. MgO's was about 3 eV too low, and that of an oxide of Al and Ti 1.5 eV too high. So a change in the barrier for electrons between insulators was no better than predicting none.", "caveats": ["By our own rule, a cell is partly crystallised if its cations' strongest Bragg peak is over half a perfect crystal's. Glassy ones have 0.15 to 0.4 of it, and some lie between.", "The hybrid's gaps of these glasses can miss those of real films by about 2 eV either way. Silica's is 9.9 eV against a measured 8.9 (Afanas'ev and Stesmans, 2000), and MgO's barriers on GaN are 2.3 eV for holes and 0.1 for electrons, against a measured 1.2 and 2.8 (Supardan and colleagues, 2019)."], "quench_ps": 14.1, "partly_crystallised": false, "strongest_bragg_peak_of_the_cations": 0.168, "barriers_ev": {"electrons": 3.512, "holes": 1.263}, "r2scan_gap_at_one_k_point_ev": 0.846, "largest_force_left_ev_angstrom": 0.537, "structure_from_learned_potential": {"lattice_angstrom": [[9.567, 5.524, 0.0], [-9.567, 5.524, 0.0], [0.0, 0.0, 51.327]], "sites_fractional": [["Ga", 0.9968, 0.5013, 0.5462], ["Ga", 0.1613, 0.8352, 0.5478], ["Ga", 0.0001, 0.9986, 0.5451], ["Ga", 0.1663, 0.3378, 0.5461], ["Ga", 0.3373, 0.6714, 0.547], ["Ga", 0.3354, 0.1709, 0.5472], ["Ga", 0.508, 0.5076, 0.5492], ["Ga", 0.6666, 0.837, 0.5454], ["Ga", 0.5012, 0.0012, 0.5458], ["Ga", 0.6723, 0.3363, 0.5456], ["Ga", 0.83, 0.666, 0.5445], ["Ga", 0.8425, 0.171, 0.5476], ["N", 0.1674, 0.6696, 0.5359], ["N", 0.3319, 0.0013, 0.5354], ["N", 0.1682, 0.1694, 0.5347], ["N", 0.3381, 0.5031, 0.5357], ["N", 0.4996, 0.8356, 0.5324], ["N", 0.5035, 0.3377, 0.5354], ["N", 0.6653, 0.6708, 0.5333], ["N", 0.8352, 0.0025, 0.534], ["N", 0.6711, 0.1667, 0.5347], ["N", 0.8337, 0.5021, 0.5326], ["N", 0.9983, 0.8317, 0.5328], ["N", 0.0011, 0.3383, 0.5333], ["Ga", 0.1669, 0.6672, 0.4968], ["Ga", 0.3329, 0.9999, 0.4966], ["Ga", 0.1671, 0.1671, 0.4962], ["Ga", 0.3348, 0.5008, 0.4968], ["Ga", 0.4999, 0.8334, 0.4954], ["Ga", 0.5007, 0.3346, 0.4967], ["Ga", 0.6659, 0.6669, 0.4958], ["Ga", 0.8332, 0.0004, 0.496], ["Ga", 0.6678, 0.1664, 0.4964], ["Ga", 0.8336, 0.5002, 0.4953], ["Ga", 0.9999, 0.8328, 0.4955], ["Ga", 0.9997, 0.3337, 0.4958], ["N", 0.0, 0.5, 0.4836], ["N", 0.1667, 0.8333, 0.4836], ["N", 0.0, 0.0, 0.4836], ["N", 0.1667, 0.3333, 0.4836], ["N", 0.3333, 0.6667, 0.4836], ["N", 0.3333, 0.1667, 0.4836], ["N", 0.5, 0.5, 0.4836], ["N", 0.6667, 0.8333, 0.4836], ["N", 0.5, 0.0, 0.4836], ["N", 0.6667, 0.3333, 0.4836], ["N", 0.8333, 0.6667, 0.4836], ["N", 0.8333, 0.1667, 0.4836], ["Ga", 0.0, 0.5, 0.4454], ["Ga", 0.1667, 0.8333, 0.4454], ["Ga", 0.0, 0.0, 0.4454], ["Ga", 0.1667, 0.3333, 0.4454], ["Ga", 0.3333, 0.6667, 0.4454], ["Ga", 0.3333, 0.1667, 0.4454], ["Ga", 0.5, 0.5, 0.4454], ["Ga", 0.6667, 0.8333, 0.4454], ["Ga", 0.5, 0.0, 0.4454], ["Ga", 0.6667, 0.3333, 0.4454], ["Ga", 0.8333, 0.6667, 0.4454], ["Ga", 0.8333, 0.1667, 0.4454], ["N", 0.1667, 0.6667, 0.433], ["N", 0.3333, 1.0, 0.433], ["N", 0.1667, 0.1667, 0.433], ["N", 0.3333, 0.5, 0.433], ["N", 0.5, 0.8333, 0.433], ["N", 0.5, 0.3333, 0.433], ["N", 0.6667, 0.6667, 0.433], ["N", 0.8333, 1.0, 0.433], ["N", 0.6667, 0.1667, 0.433], ["N", 0.8333, 0.5, 0.433], ["N", 0.0, 0.8333, 0.433], ["N", 1.0, 0.3333, 0.433], ["Ga", 0.1667, 0.6667, 0.3948], ["Ga", 0.3333, 1.0, 0.3948], ["Ga", 0.1667, 0.1667, 0.3948], ["Ga", 0.3333, 0.5, 0.3948], ["Ga", 0.5, 0.8333, 0.3948], ["Ga", 0.5, 0.3333, 0.3948], ["Ga", 0.6667, 0.6667, 0.3948], ["Ga", 0.8333, 1.0, 0.3948], ["Ga", 0.6667, 0.1667, 0.3948], ["Ga", 0.8333, 0.5, 0.3948], ["Ga", 0.0, 0.8333, 0.3948], ["Ga", 1.0, 0.3333, 0.3948], ["N", 0.0, 0.5, 0.3824], ["N", 0.1667, 0.8333, 0.3824], ["N", 0.0, 0.0, 0.3824], ["N", 0.1667, 0.3333, 0.3824], ["N", 0.3333, 0.6667, 0.3824], ["N", 0.3333, 0.1667, 0.3824], ["N", 0.5, 0.5, 0.3824], ["N", 0.6667, 0.8333, 0.3824], ["N", 0.5, 0.0, 0.3824], ["N", 0.6667, 0.3333, 0.3824], ["N", 0.8333, 0.6667, 0.3824], ["N", 0.8333, 0.1667, 0.3824], ["Ga", 0.0, 0.5, 0.3442], ["Ga", 0.1667, 0.8333, 0.3442], ["Ga", 0.0, 0.0, 0.3442], ["Ga", 0.1667, 0.3333, 0.3442], ["Ga", 0.3333, 0.6667, 0.3442], ["Ga", 0.3333, 0.1667, 0.3442], ["Ga", 0.5, 0.5, 0.3442], ["Ga", 0.6667, 0.8333, 0.3442], ["Ga", 0.5, 0.0, 0.3442], ["Ga", 0.6667, 0.3333, 0.3442], ["Ga", 0.8333, 0.6667, 0.3442], ["Ga", 0.8333, 0.1667, 0.3442], ["N", 0.1667, 0.6667, 0.3318], ["N", 0.3333, 1.0, 0.3318], ["N", 0.1667, 0.1667, 0.3318], ["N", 0.3333, 0.5, 0.3318], ["N", 0.5, 0.8333, 0.3318], ["N", 0.5, 0.3333, 0.3318], ["N", 0.6667, 0.6667, 0.3318], ["N", 0.8333, 1.0, 0.3318], ["N", 0.6667, 0.1667, 0.3318], ["N", 0.8333, 0.5, 0.3318], ["N", 0.0, 0.8333, 0.3318], ["N", 1.0, 0.3333, 0.3318], ["H", 0.3333, 1.0, 0.3119], ["H", 0.1667, 0.1667, 0.3119], ["H", 0.3333, 0.5, 0.3119], ["H", 0.5, 0.8333, 0.3119], ["H", 0.6667, 0.6667, 0.3119], ["H", 0.6667, 0.1667, 0.3119], ["H", 0.8333, 0.5, 0.3119], ["H", 0.0, 0.8333, 0.3119], ["H", 1.0, 0.3333, 0.3119], ["Ga", 0.999, 0.4972, 0.0008], ["Ga", 0.1623, 0.8299, 0.9992], ["Ga", 0.0032, 0.0085, 0.9999], ["Ga", 0.1716, 0.3357, 0.0047], ["Ga", 0.3265, 0.6554, 0.9987], ["Ga", 0.3334, 0.1669, 0.0005], ["Ga", 0.5062, 0.5052, 0.9987], ["Ga", 0.6681, 0.8318, 0.0004], ["Ga", 0.502, 0.0028, 0.9997], ["Ga", 0.6685, 0.3353, 0.0013], ["Ga", 0.837, 0.6668, 0.002], ["Ga", 0.8271, 0.1623, 0.0018], ["N", 0.166, 0.6648, 0.0122], ["N", 0.331, 0.9976, 0.0112], ["N", 0.1692, 0.1672, 0.0145], ["N", 0.3405, 0.5019, 0.0135], ["N", 0.4956, 0.829, 0.0104], ["N", 0.5, 0.335, 0.0115], ["N", 0.6706, 0.6663, 0.0133], ["N", 0.8338, 0.998, 0.0129], ["N", 0.6649, 0.1692, 0.014], ["N", 0.835, 0.5004, 0.0145], ["N", 0.0004, 0.8392, 0.0119], ["N", 0.9994, 0.3303, 0.0125], ["Ga", 0.1669, 0.6666, 0.0503], ["Ga", 0.333, 0.9996, 0.05], ["Ga", 0.1669, 0.1658, 0.0517], ["Ga", 0.3359, 0.5017, 0.0512], ["Ga", 0.4991, 0.8325, 0.0497], ["Ga", 0.5, 0.3341, 0.0502], ["Ga", 0.667, 0.6662, 0.0509], ["Ga", 0.8337, 0.9992, 0.0508], ["Ga", 0.6662, 0.1672, 0.0513], ["Ga", 0.8334, 0.4999, 0.0515], ["Ga", 0.0003, 0.8346, 0.0504], ["Ga", 0.9991, 0.333, 0.051], ["N", 0.0, 0.5, 0.0631], ["N", 0.1667, 0.8333, 0.0631], ["N", 0.0, 0.0, 0.0631], ["N", 0.1667, 0.3333, 0.0631], ["N", 0.3333, 0.6667, 0.0631], ["N", 0.3333, 0.1667, 0.0631], ["N", 0.5, 0.5, 0.0631], ["N", 0.6667, 0.8333, 0.0631], ["N", 0.5, 0.0, 0.0631], ["N", 0.6667, 0.3333, 0.0631], ["N", 0.8333, 0.6667, 0.0631], ["N", 0.8333, 0.1667, 0.0631], ["Ga", 0.0, 0.5, 0.1012], ["Ga", 0.1667, 0.8333, 0.1012], ["Ga", 0.0, 0.0, 0.1012], ["Ga", 0.1667, 0.3333, 0.1012], ["Ga", 0.3333, 0.6667, 0.1012], ["Ga", 0.3333, 0.1667, 0.1012], ["Ga", 0.5, 0.5, 0.1012], ["Ga", 0.6667, 0.8333, 0.1012], ["Ga", 0.5, 0.0, 0.1012], ["Ga", 0.6667, 0.3333, 0.1012], ["Ga", 0.8333, 0.6667, 0.1012], ["Ga", 0.8333, 0.1667, 0.1012], ["N", 0.1667, 0.6667, 0.1137], ["N", 0.3333, 1.0, 0.1137], ["N", 0.1667, 0.1667, 0.1137], ["N", 0.3333, 0.5, 0.1137], ["N", 0.5, 0.8333, 0.1137], ["N", 0.5, 0.3333, 0.1137], ["N", 0.6667, 0.6667, 0.1137], ["N", 0.8333, 1.0, 0.1137], ["N", 0.6667, 0.1667, 0.1137], ["N", 0.8333, 0.5, 0.1137], ["N", 0.0, 0.8333, 0.1137], ["N", 1.0, 0.3333, 0.1137], ["Ga", 0.1667, 0.6667, 0.1518], ["Ga", 0.3333, 1.0, 0.1518], ["Ga", 0.1667, 0.1667, 0.1518], ["Ga", 0.3333, 0.5, 0.1518], ["Ga", 0.5, 0.8333, 0.1518], ["Ga", 0.5, 0.3333, 0.1518], ["Ga", 0.6667, 0.6667, 0.1518], ["Ga", 0.8333, 1.0, 0.1518], ["Ga", 0.6667, 0.1667, 0.1518], ["Ga", 0.8333, 0.5, 0.1518], ["Ga", 0.0, 0.8333, 0.1518], ["Ga", 1.0, 0.3333, 0.1518], ["N", 0.0, 0.5, 0.1643], ["N", 0.1667, 0.8333, 0.1643], ["N", 0.0, 0.0, 0.1643], ["N", 0.1667, 0.3333, 0.1643], ["N", 0.3333, 0.6667, 0.1643], ["N", 0.3333, 0.1667, 0.1643], ["N", 0.5, 0.5, 0.1643], ["N", 0.6667, 0.8333, 0.1643], ["N", 0.5, 0.0, 0.1643], ["N", 0.6667, 0.3333, 0.1643], ["N", 0.8333, 0.6667, 0.1643], ["N", 0.8333, 0.1667, 0.1643], ["Ga", 0.0, 0.5, 0.2024], ["Ga", 0.1667, 0.8333, 0.2024], ["Ga", 0.0, 0.0, 0.2024], ["Ga", 0.1667, 0.3333, 0.2024], ["Ga", 0.3333, 0.6667, 0.2024], ["Ga", 0.3333, 0.1667, 0.2024], ["Ga", 0.5, 0.5, 0.2024], ["Ga", 0.6667, 0.8333, 0.2024], ["Ga", 0.5, 0.0, 0.2024], ["Ga", 0.6667, 0.3333, 0.2024], ["Ga", 0.8333, 0.6667, 0.2024], ["Ga", 0.8333, 0.1667, 0.2024], ["N", 0.1667, 0.6667, 0.2149], ["N", 0.3333, 1.0, 0.2149], ["N", 0.1667, 0.1667, 0.2149], ["N", 0.3333, 0.5, 0.2149], ["N", 0.5, 0.8333, 0.2149], ["N", 0.5, 0.3333, 0.2149], ["N", 0.6667, 0.6667, 0.2149], ["N", 0.8333, 1.0, 0.2149], ["N", 0.6667, 0.1667, 0.2149], ["N", 0.8333, 0.5, 0.2149], ["N", 0.0, 0.8333, 0.2149], ["N", 1.0, 0.3333, 0.2149], ["H", 0.3333, 1.0, 0.2347], ["H", 0.1667, 0.1667, 0.2347], ["H", 0.3333, 0.5, 0.2347], ["H", 0.5, 0.8333, 0.2347], ["H", 0.6667, 0.6667, 0.2347], ["H", 0.6667, 0.1667, 0.2347], ["H", 0.8333, 0.5, 0.2347], ["H", 0.0, 0.8333, 0.2347], ["H", 1.0, 0.3333, 0.2347], ["O", 0.4742, 0.8769, 0.7102], ["B", 0.7666, 0.8566, 0.6735], ["O", 0.9159, 0.3048, 0.7182], ["B", 0.8177, 0.3463, 0.7111], ["O", 0.3275, 0.0543, 0.9039], ["O", 0.4412, 0.0675, 0.731], ["O", 0.3451, 0.0693, 0.6247], ["B", 0.8341, 0.4102, 0.5927], ["B", 0.6036, 0.2931, 0.8026], ["B", 0.7625, 0.3336, 0.7579], ["O", 0.8836, 0.6001, 0.8308], ["Sr", 0.0609, 0.2939, 0.7998], ["O", 0.7885, 0.77, 0.7409], ["B", 0.8883, 0.739, 0.7311], ["O", 0.4845, 0.4143, 0.6974], ["B", 0.8345, 0.4888, 0.9637], ["B", 0.3136, 0.1433, 0.8023], ["Sr", 0.1978, 0.6663, 0.9195], ["Sr", 0.4743, 0.3173, 0.745], ["O", 0.2793, 0.1121, 0.6691], ["O", 0.5796, 0.9609, 0.7464], ["B", 0.493, 0.9863, 0.7272], ["O", 0.8389, 0.3647, 0.8326], ["O", 0.2285, 0.2097, 0.8085], ["B", 0.7585, 0.8172, 0.9182], ["B", 0.9, 0.3413, 0.6342], ["Sr", 0.8208, 0.9811, 0.6165], ["O", 0.2804, 0.4014, 0.6728], ["Sr", 0.7878, 0.6352, 0.789], ["O", 0.2667, 0.7787, 0.7982], ["B", 0.34, 0.1709, 0.6081], ["O", 0.2326, 0.2178, 0.7403], ["O", 0.0403, 0.2534, 0.7505], ["O", 0.3805, 0.7176, 0.5823], ["B", 0.5461, 0.8474, 0.7293], ["O", 0.6777, 0.8051, 0.9655], ["Sr", 0.5274, 0.2266, 0.9274], ["O", 0.6908, 0.3187, 0.8902], ["O", 0.7778, 0.1145, 0.968], ["O", 0.2586, 0.0434, 0.7807], ["O", 0.5467, 0.5405, 0.585], ["Sr", 0.749, 0.5612, 0.6835], ["B", 0.8525, 0.7134, 0.6274], ["B", 0.7972, 0.4631, 0.8288], ["Sr", 0.0835, 0.6567, 0.6219], ["O", 0.6724, 0.6931, 0.927], ["B", 0.6609, 0.0941, 0.9538], ["B", 0.506, 0.8425, 0.5828], ["O", 0.8705, 0.6348, 0.9657], ["B", 0.7781, 0.2797, 0.8868], ["O", 0.1125, 0.8317, 0.5831], ["O", 0.5606, 0.7369, 0.7332], ["O", 0.1463, 0.852, 0.7537], ["O", 0.0935, 0.6207, 0.7674], ["O", 0.5306, 0.0485, 0.9651], ["B", 0.7672, 0.23, 0.8222], ["O", 0.7982, 0.6435, 0.5796], ["O", 0.9984, 0.6928, 0.9258], ["O", 0.9465, 0.7749, 0.7081], ["O", 0.0405, 0.1309, 0.7115], ["O", 0.6972, 0.3878, 0.9656], ["B", 0.3126, 0.1414, 0.6451], ["B", 0.0076, 0.7196, 0.9504], ["B", 0.6234, 0.6793, 0.9537], ["O", 0.0365, 0.4295, 0.6398], ["Sr", 0.4538, 0.9922, 0.7835], ["O", 0.8623, 0.2965, 0.7636], ["O", 0.7384, 0.3535, 0.7323], ["O", 0.1645, 0.5315, 0.8026], ["O", 0.9204, 0.655, 0.748], ["O", 0.8938, 0.1763, 0.5826], ["O", 0.6342, 0.8477, 0.5811], ["O", 0.2164, 0.8293, 0.8788], ["O", 0.2003, 0.3336, 0.9674], ["O", 0.6619, 0.4152, 0.8189], ["B", 0.2719, 0.9461, 0.8903], ["O", 0.1482, 0.4226, 0.9294], ["O", 0.6808, 0.1293, 0.9288], ["B", 0.0285, 0.2379, 0.5943], ["O", 0.3522, 0.1851, 0.5829], ["O", 0.989, 0.9647, 0.5804], ["O", 0.1275, 0.7998, 0.9644], ["O", 0.6828, 0.3511, 0.7758], ["O", 0.8417, 0.9356, 0.9098], ["B", 0.0226, 0.875, 0.592], ["Sr", 0.9995, 0.2329, 0.6733], ["B", 0.3812, 0.4056, 0.6851], ["O", 0.6757, 0.737, 0.6805], ["B", 0.1813, 0.1176, 0.8302], ["O", 0.0756, 0.0874, 0.8457], ["O", 0.3029, 0.1875, 0.9648], ["O", 0.5073, 0.9699, 0.5817], ["Sr", 0.8523, 0.0391, 0.8596], ["O", 0.8042, 0.3777, 0.6875], ["O", 0.7075, 0.3315, 0.5807], ["B", 0.2077, 0.4516, 0.9525], ["O", 0.0497, 0.0864, 0.9653], ["O", 0.59, 0.5686, 0.7573], ["Sr", 0.2667, 0.4438, 0.6239], ["Sr", 0.9259, 0.1844, 0.9291], ["O", 0.5373, 0.551, 0.9634], ["O", 0.6357, 0.1861, 0.8114], ["B", 0.1388, 0.9165, 0.7775], ["O", 0.8802, 0.6459, 0.6453], ["B", 0.6432, 0.6867, 0.7439], ["B", 0.6819, 0.6181, 0.5934], ["Sr", 0.6044, 0.1452, 0.6179], ["O", 0.8573, 0.9737, 0.6644], ["O", 0.3298, 0.254, 0.6279], ["O", 0.4354, 0.7622, 0.9054], ["Sr", 0.1748, 0.0061, 0.7098], ["O", 0.6148, 0.8583, 0.8697], ["O", 0.7156, 0.6741, 0.6188], ["O", 0.8271, 0.1511, 0.8225], ["O", 0.9632, 0.4934, 0.5819], ["O", 0.0457, 0.2008, 0.6181], ["B", 0.9401, 0.2834, 0.7434], ["O", 0.868, 0.2395, 0.8852], ["O", 0.0291, 0.8498, 0.7932], ["Sr", 0.122, 0.7934, 0.8329], ["O", 0.8261, 0.397, 0.6195], ["O", 0.3195, 0.6967, 0.6392], ["O", 0.5587, 0.9088, 0.6347], ["B", 0.0581, 0.7076, 0.756], ["O", 0.4591, 0.2324, 0.7954], ["O", 0.9427, 0.4636, 0.9659], ["O", 0.8192, 0.2056, 0.6408], ["O", 0.2731, 0.0631, 0.8282], ["O", 0.2635, 0.5789, 0.9651], ["B", 0.5233, 0.8112, 0.8872], ["B", 0.1093, 0.2007, 0.7328], ["B", 0.1839, 0.1936, 0.9639], ["O", 0.1467, 0.3428, 0.5815], ["B", 0.4398, 0.8023, 0.6375], ["B", 0.1834, 0.6436, 0.7901], ["O", 0.969, 0.8348, 0.6172]]}, "structure_after_r2scan": {"lattice_angstrom": [[9.567, 5.524, 0.0], [-9.567, 5.524, 0.0], [0.0, 0.0, 51.327]], "sites_fractional": [["Ga", 0.9946, 0.4984, 0.5467], ["Ga", 0.1597, 0.832, 0.5481], ["Ga", 0.998, 0.9946, 0.546], ["Ga", 0.1647, 0.3353, 0.5468], ["Ga", 0.336, 0.6701, 0.547], ["Ga", 0.3341, 0.1688, 0.5474], ["Ga", 0.5062, 0.5052, 0.5488], ["Ga", 0.6647, 0.8351, 0.5451], ["Ga", 0.5005, 0.0001, 0.5456], ["Ga", 0.6704, 0.3335, 0.5457], ["Ga", 0.8283, 0.6636, 0.5445], ["Ga", 0.8407, 0.168, 0.5474], ["N", 0.1652, 0.6666, 0.5359], ["N", 0.3303, 0.9993, 0.5354], ["N", 0.1661, 0.1665, 0.5351], ["N", 0.336, 0.5009, 0.5358], ["N", 0.4982, 0.8341, 0.5321], ["N", 0.5019, 0.3352, 0.5353], ["N", 0.6642, 0.6692, 0.5331], ["N", 0.8346, 1.0, 0.5339], ["N", 0.6704, 0.1651, 0.5344], ["N", 0.8323, 0.4997, 0.5327], ["N", 0.9971, 0.8294, 0.5329], ["N", 0.0003, 0.3365, 0.5335], ["Ga", 0.1665, 0.6668, 0.497], ["Ga", 0.3325, 0.9996, 0.4967], ["Ga", 0.1666, 0.1667, 0.4966], ["Ga", 0.3344, 0.5005, 0.497], ["Ga", 0.4997, 0.8333, 0.4953], ["Ga", 0.5004, 0.3342, 0.4968], ["Ga", 0.6659, 0.6669, 0.4958], ["Ga", 0.8334, 0.0001, 0.4961], ["Ga", 0.6677, 0.1662, 0.4963], ["Ga", 0.8335, 0.5, 0.4955], ["Ga", 0.9998, 0.8327, 0.4957], ["Ga", 0.9998, 0.3338, 0.4961], ["N", 0.0, 0.5, 0.4836], ["N", 0.1667, 0.8333, 0.4836], ["N", 0.0, 0.0, 0.4836], ["N", 0.1667, 0.3333, 0.4836], ["N", 0.3333, 0.6667, 0.4836], ["N", 0.3333, 0.1667, 0.4836], ["N", 0.5, 0.5, 0.4836], ["N", 0.6667, 0.8333, 0.4836], ["N", 0.5, 0.0, 0.4836], ["N", 0.6667, 0.3333, 0.4836], ["N", 0.8333, 0.6667, 0.4836], ["N", 0.8333, 0.1667, 0.4836], ["Ga", 0.0, 0.5, 0.4454], ["Ga", 0.1667, 0.8333, 0.4454], ["Ga", 0.0, 0.0, 0.4454], ["Ga", 0.1667, 0.3333, 0.4454], ["Ga", 0.3333, 0.6667, 0.4454], ["Ga", 0.3333, 0.1667, 0.4454], ["Ga", 0.5, 0.5, 0.4454], ["Ga", 0.6667, 0.8333, 0.4454], ["Ga", 0.5, 0.0, 0.4454], ["Ga", 0.6667, 0.3333, 0.4454], ["Ga", 0.8333, 0.6667, 0.4454], ["Ga", 0.8333, 0.1667, 0.4454], ["N", 0.1667, 0.6667, 0.433], ["N", 0.3333, 1.0, 0.433], ["N", 0.1667, 0.1667, 0.433], ["N", 0.3333, 0.5, 0.433], ["N", 0.5, 0.8333, 0.433], ["N", 0.5, 0.3333, 0.433], ["N", 0.6667, 0.6667, 0.433], ["N", 0.8333, 1.0, 0.433], ["N", 0.6667, 0.1667, 0.433], ["N", 0.8333, 0.5, 0.433], ["N", 0.0, 0.8333, 0.433], ["N", 1.0, 0.3333, 0.433], ["Ga", 0.1667, 0.6667, 0.3948], ["Ga", 0.3333, 1.0, 0.3948], ["Ga", 0.1667, 0.1667, 0.3948], ["Ga", 0.3333, 0.5, 0.3948], ["Ga", 0.5, 0.8333, 0.3948], ["Ga", 0.5, 0.3333, 0.3948], ["Ga", 0.6667, 0.6667, 0.3948], ["Ga", 0.8333, 1.0, 0.3948], ["Ga", 0.6667, 0.1667, 0.3948], ["Ga", 0.8333, 0.5, 0.3948], ["Ga", 0.0, 0.8333, 0.3948], ["Ga", 1.0, 0.3333, 0.3948], ["N", 0.0, 0.5, 0.3824], ["N", 0.1667, 0.8333, 0.3824], ["N", 0.0, 0.0, 0.3824], ["N", 0.1667, 0.3333, 0.3824], ["N", 0.3333, 0.6667, 0.3824], ["N", 0.3333, 0.1667, 0.3824], ["N", 0.5, 0.5, 0.3824], ["N", 0.6667, 0.8333, 0.3824], ["N", 0.5, 0.0, 0.3824], ["N", 0.6667, 0.3333, 0.3824], ["N", 0.8333, 0.6667, 0.3824], ["N", 0.8333, 0.1667, 0.3824], ["Ga", 0.0, 0.5, 0.3442], ["Ga", 0.1667, 0.8333, 0.3442], ["Ga", 0.0, 0.0, 0.3442], ["Ga", 0.1667, 0.3333, 0.3442], ["Ga", 0.3333, 0.6667, 0.3442], ["Ga", 0.3333, 0.1667, 0.3442], ["Ga", 0.5, 0.5, 0.3442], ["Ga", 0.6667, 0.8333, 0.3442], ["Ga", 0.5, 0.0, 0.3442], ["Ga", 0.6667, 0.3333, 0.3442], ["Ga", 0.8333, 0.6667, 0.3442], ["Ga", 0.8333, 0.1667, 0.3442], ["N", 0.1667, 0.6667, 0.3318], ["N", 0.3333, 1.0, 0.3318], ["N", 0.1667, 0.1667, 0.3318], ["N", 0.3333, 0.5, 0.3318], ["N", 0.5, 0.8333, 0.3318], ["N", 0.5, 0.3333, 0.3318], ["N", 0.6667, 0.6667, 0.3318], ["N", 0.8333, 1.0, 0.3318], ["N", 0.6667, 0.1667, 0.3318], ["N", 0.8333, 0.5, 0.3318], ["N", 0.0, 0.8333, 0.3318], ["N", 1.0, 0.3333, 0.3318], ["H", 0.3333, 1.0, 0.3119], ["H", 0.1667, 0.1667, 0.3119], ["H", 0.3333, 0.5, 0.3119], ["H", 0.5, 0.8333, 0.3119], ["H", 0.6667, 0.6667, 0.3119], ["H", 0.6667, 0.1667, 0.3119], ["H", 0.8333, 0.5, 0.3119], ["H", 0.0, 0.8333, 0.3119], ["H", 1.0, 0.3333, 0.3119], ["Ga", 0.9987, 0.4965, 0.0008], ["Ga", 0.1631, 0.8305, 0.9989], ["Ga", 0.0034, 0.0085, 0.9996], ["Ga", 0.1714, 0.3358, 0.0042], ["Ga", 0.326, 0.6555, 0.9981], ["Ga", 0.3338, 0.1674, 0.0001], ["Ga", 0.5056, 0.5049, 0.9986], ["Ga", 0.6673, 0.8313, 0.9999], ["Ga", 0.5029, 0.0035, 0.9991], ["Ga", 0.6687, 0.3359, 0.0009], ["Ga", 0.838, 0.6673, 0.0017], ["Ga", 0.8272, 0.1622, 0.001], ["N", 0.1659, 0.6648, 0.012], ["N", 0.332, 0.9984, 0.011], ["N", 0.1694, 0.1677, 0.0143], ["N", 0.3399, 0.5019, 0.0133], ["N", 0.4955, 0.8293, 0.0103], ["N", 0.5006, 0.3354, 0.0114], ["N", 0.6712, 0.6666, 0.0129], ["N", 0.8333, 0.9977, 0.0125], ["N", 0.6658, 0.1697, 0.0137], ["N", 0.8351, 0.5006, 0.0144], ["N", 0.0011, 0.8394, 0.0118], ["N", 0.9993, 0.3297, 0.0124], ["Ga", 0.1669, 0.6666, 0.0502], ["Ga", 0.3332, 0.9996, 0.0498], ["Ga", 0.1669, 0.166, 0.0515], ["Ga", 0.3357, 0.5017, 0.051], ["Ga", 0.4989, 0.8325, 0.0495], ["Ga", 0.5001, 0.3341, 0.0501], ["Ga", 0.6672, 0.6664, 0.0507], ["Ga", 0.8336, 0.9992, 0.0505], ["Ga", 0.6663, 0.1673, 0.051], ["Ga", 0.8333, 0.4999, 0.0515], ["Ga", 0.0003, 0.8346, 0.0503], ["Ga", 0.999, 0.3328, 0.0509], ["N", 0.0, 0.5, 0.0631], ["N", 0.1667, 0.8333, 0.0631], ["N", 0.0, 0.0, 0.0631], ["N", 0.1667, 0.3333, 0.0631], ["N", 0.3333, 0.6667, 0.0631], ["N", 0.3333, 0.1667, 0.0631], ["N", 0.5, 0.5, 0.0631], ["N", 0.6667, 0.8333, 0.0631], ["N", 0.5, 0.0, 0.0631], ["N", 0.6667, 0.3333, 0.0631], ["N", 0.8333, 0.6667, 0.0631], ["N", 0.8333, 0.1667, 0.0631], ["Ga", 0.0, 0.5, 0.1012], ["Ga", 0.1667, 0.8333, 0.1012], ["Ga", 0.0, 0.0, 0.1012], ["Ga", 0.1667, 0.3333, 0.1012], ["Ga", 0.3333, 0.6667, 0.1012], ["Ga", 0.3333, 0.1667, 0.1012], ["Ga", 0.5, 0.5, 0.1012], ["Ga", 0.6667, 0.8333, 0.1012], ["Ga", 0.5, 0.0, 0.1012], ["Ga", 0.6667, 0.3333, 0.1012], ["Ga", 0.8333, 0.6667, 0.1012], ["Ga", 0.8333, 0.1667, 0.1012], ["N", 0.1667, 0.6667, 0.1137], ["N", 0.3333, 1.0, 0.1137], ["N", 0.1667, 0.1667, 0.1137], ["N", 0.3333, 0.5, 0.1137], ["N", 0.5, 0.8333, 0.1137], ["N", 0.5, 0.3333, 0.1137], ["N", 0.6667, 0.6667, 0.1137], ["N", 0.8333, 1.0, 0.1137], ["N", 0.6667, 0.1667, 0.1137], ["N", 0.8333, 0.5, 0.1137], ["N", 0.0, 0.8333, 0.1137], ["N", 1.0, 0.3333, 0.1137], ["Ga", 0.1667, 0.6667, 0.1518], ["Ga", 0.3333, 1.0, 0.1518], ["Ga", 0.1667, 0.1667, 0.1518], ["Ga", 0.3333, 0.5, 0.1518], ["Ga", 0.5, 0.8333, 0.1518], ["Ga", 0.5, 0.3333, 0.1518], ["Ga", 0.6667, 0.6667, 0.1518], ["Ga", 0.8333, 1.0, 0.1518], ["Ga", 0.6667, 0.1667, 0.1518], ["Ga", 0.8333, 0.5, 0.1518], ["Ga", 0.0, 0.8333, 0.1518], ["Ga", 1.0, 0.3333, 0.1518], ["N", 0.0, 0.5, 0.1643], ["N", 0.1667, 0.8333, 0.1643], ["N", 0.0, 0.0, 0.1643], ["N", 0.1667, 0.3333, 0.1643], ["N", 0.3333, 0.6667, 0.1643], ["N", 0.3333, 0.1667, 0.1643], ["N", 0.5, 0.5, 0.1643], ["N", 0.6667, 0.8333, 0.1643], ["N", 0.5, 0.0, 0.1643], ["N", 0.6667, 0.3333, 0.1643], ["N", 0.8333, 0.6667, 0.1643], ["N", 0.8333, 0.1667, 0.1643], ["Ga", 0.0, 0.5, 0.2024], ["Ga", 0.1667, 0.8333, 0.2024], ["Ga", 0.0, 0.0, 0.2024], ["Ga", 0.1667, 0.3333, 0.2024], ["Ga", 0.3333, 0.6667, 0.2024], ["Ga", 0.3333, 0.1667, 0.2024], ["Ga", 0.5, 0.5, 0.2024], ["Ga", 0.6667, 0.8333, 0.2024], ["Ga", 0.5, 0.0, 0.2024], ["Ga", 0.6667, 0.3333, 0.2024], ["Ga", 0.8333, 0.6667, 0.2024], ["Ga", 0.8333, 0.1667, 0.2024], ["N", 0.1667, 0.6667, 0.2149], ["N", 0.3333, 1.0, 0.2149], ["N", 0.1667, 0.1667, 0.2149], ["N", 0.3333, 0.5, 0.2149], ["N", 0.5, 0.8333, 0.2149], ["N", 0.5, 0.3333, 0.2149], ["N", 0.6667, 0.6667, 0.2149], ["N", 0.8333, 1.0, 0.2149], ["N", 0.6667, 0.1667, 0.2149], ["N", 0.8333, 0.5, 0.2149], ["N", 0.0, 0.8333, 0.2149], ["N", 1.0, 0.3333, 0.2149], ["H", 0.3333, 1.0, 0.2347], ["H", 0.1667, 0.1667, 0.2347], ["H", 0.3333, 0.5, 0.2347], ["H", 0.5, 0.8333, 0.2347], ["H", 0.6667, 0.6667, 0.2347], ["H", 0.6667, 0.1667, 0.2347], ["H", 0.8333, 0.5, 0.2347], ["H", 0.0, 0.8333, 0.2347], ["H", 1.0, 0.3333, 0.2347], ["O", 0.3924, 0.8371, 0.716], ["B", 0.717, 0.824, 0.6709], ["O", 0.8467, 0.258, 0.716], ["B", 0.7583, 0.3142, 0.7095], ["O", 0.3315, 0.0791, 0.902], ["O", 0.3808, 0.0474, 0.7319], ["O", 0.3213, 0.0492, 0.6236], ["B", 0.8273, 0.4004, 0.593], ["B", 0.5846, 0.2757, 0.8028], ["B", 0.719, 0.3175, 0.7571], ["O", 0.8469, 0.583, 0.8355], ["Sr", 0.0712, 0.28, 0.7927], ["O", 0.7053, 0.7251, 0.7318], ["B", 0.827, 0.7174, 0.731], ["O", 0.444, 0.3908, 0.7014], ["B", 0.8365, 0.4894, 0.9636], ["B", 0.2943, 0.1264, 0.8073], ["Sr", 0.2073, 0.6683, 0.9172], ["Sr", 0.4299, 0.2949, 0.7481], ["O", 0.2418, 0.0793, 0.6677], ["O", 0.4969, 0.9248, 0.7523], ["B", 0.4184, 0.9536, 0.7319], ["O", 0.8236, 0.3543, 0.8333], ["O", 0.2123, 0.1917, 0.8176], ["B", 0.7479, 0.8112, 0.9177], ["B", 0.8856, 0.3249, 0.6351], ["Sr", 0.8096, 0.971, 0.6162], ["O", 0.2439, 0.3718, 0.6745], ["Sr", 0.7359, 0.6181, 0.7947], ["O", 0.1994, 0.748, 0.8049], ["B", 0.3277, 0.1594, 0.6081], ["O", 0.1886, 0.2201, 0.7504], ["O", 0.9724, 0.21, 0.7486], ["O", 0.3786, 0.7203, 0.5818], ["B", 0.4641, 0.8094, 0.7356], ["O", 0.6686, 0.8018, 0.9648], ["Sr", 0.5379, 0.2411, 0.9252], ["O", 0.7027, 0.3266, 0.8884], ["O", 0.7816, 0.1183, 0.9669], ["O", 0.2246, 0.0289, 0.7859], ["O", 0.5446, 0.5379, 0.5842], ["Sr", 0.7073, 0.5432, 0.6846], ["B", 0.8411, 0.7055, 0.6283], ["B", 0.7722, 0.4461, 0.8311], ["Sr", 0.0634, 0.6416, 0.6245], ["O", 0.669, 0.6865, 0.927], ["B", 0.6633, 0.098, 0.953], ["B", 0.5051, 0.8431, 0.5829], ["O", 0.8738, 0.6356, 0.9656], ["B", 0.7831, 0.2794, 0.8845], ["O", 0.1068, 0.8214, 0.5831], ["O", 0.4859, 0.7036, 0.7394], ["O", 0.0911, 0.8412, 0.759], ["O", 0.0059, 0.6078, 0.7764], ["O", 0.5329, 0.0496, 0.9646], ["B", 0.7637, 0.225, 0.8206], ["O", 0.7955, 0.6387, 0.5794], ["O", 0.0021, 0.6826, 0.9259], ["O", 0.9058, 0.7497, 0.71], ["O", 0.0419, 0.1217, 0.7122], ["O", 0.6988, 0.3887, 0.9652], ["B", 0.2859, 0.1171, 0.6445], ["B", 0.0122, 0.7169, 0.9502], ["B", 0.6181, 0.6748, 0.9535], ["O", 0.0193, 0.4115, 0.6423], ["Sr", 0.4074, 0.957, 0.7937], ["O", 0.8091, 0.2682, 0.7618], ["O", 0.696, 0.342, 0.7316], ["O", 0.1422, 0.5134, 0.7931], ["O", 0.8566, 0.6594, 0.7531], ["O", 0.89, 0.1685, 0.5821], ["O", 0.6318, 0.8452, 0.5805], ["O", 0.2134, 0.8398, 0.8817], ["O", 0.1969, 0.3331, 0.9669], ["O", 0.6384, 0.3934, 0.8203], ["B", 0.2709, 0.9625, 0.8909], ["O", 0.1495, 0.424, 0.9286], ["O", 0.6821, 0.1344, 0.928], ["B", 0.0222, 0.2293, 0.5944], ["O", 0.3502, 0.183, 0.5831], ["O", 0.982, 0.953, 0.5811], ["O", 0.1304, 0.8048, 0.9639], ["O", 0.6461, 0.3384, 0.7759], ["O", 0.8226, 0.9285, 0.908], ["B", 0.0161, 0.8624, 0.5924], ["Sr", 0.9717, 0.2009, 0.6746], ["B", 0.342, 0.3792, 0.6883], ["O", 0.618, 0.7035, 0.6751], ["B", 0.1752, 0.0911, 0.8375], ["O", 0.0681, 0.0354, 0.8537], ["O", 0.3033, 0.1894, 0.9647], ["O", 0.5098, 0.9723, 0.5812], ["Sr", 0.8496, 0.032, 0.8562], ["O", 0.7401, 0.3426, 0.6859], ["O", 0.7015, 0.3239, 0.5807], ["B", 0.2069, 0.4526, 0.9519], ["O", 0.0497, 0.0852, 0.965], ["O", 0.5472, 0.5518, 0.7621], ["Sr", 0.2463, 0.4259, 0.6271], ["Sr", 0.9264, 0.184, 0.9273], ["O", 0.5327, 0.5467, 0.9633], ["O", 0.6292, 0.1746, 0.8101], ["B", 0.0953, 0.9112, 0.7828], ["O", 0.8574, 0.6353, 0.6473], ["B", 0.5789, 0.6553, 0.7455], ["B", 0.6787, 0.6157, 0.5929], ["Sr", 0.5889, 0.1374, 0.6186], ["O", 0.8191, 0.9418, 0.6645], ["O", 0.3159, 0.2391, 0.6284], ["O", 0.4304, 0.7373, 0.8964], ["Sr", 0.1376, 0.9685, 0.709], ["O", 0.6099, 0.8366, 0.8607], ["O", 0.7097, 0.6747, 0.618], ["O", 0.8331, 0.1543, 0.8198], ["O", 0.9568, 0.4843, 0.5824], ["O", 0.0359, 0.1892, 0.6182], ["B", 0.8758, 0.2438, 0.7414], ["O", 0.8648, 0.2289, 0.8831], ["O", 0.9847, 0.8561, 0.7988], ["Sr", 0.0707, 0.7888, 0.8388], ["O", 0.8179, 0.3858, 0.6199], ["O", 0.3018, 0.6808, 0.6384], ["O", 0.5391, 0.8935, 0.6316], ["B", 0.99, 0.7015, 0.7623], ["O", 0.4354, 0.2089, 0.7982], ["O", 0.9434, 0.4627, 0.966], ["O", 0.8031, 0.1871, 0.6401], ["O", 0.2706, 0.0433, 0.8323], ["O", 0.2667, 0.5811, 0.9642], ["B", 0.5182, 0.7867, 0.8782], ["B", 0.0746, 0.1832, 0.7356], ["B", 0.1834, 0.1937, 0.9636], ["O", 0.1427, 0.3351, 0.5821], ["B", 0.4214, 0.7866, 0.6356], ["B", 0.1236, 0.6223, 0.7922], ["O", 0.9647, 0.8184, 0.6177]]}, "definitions": "The barrier for holes is the channel's valence edge less the insulator's, and that for electrons is the insulator's conduction edge less the channel's. By our own rule, the glass's valence edge passes over one filled level for every 20 anions, which in oxides usually puts it 0.2 to 0.7 eV under the highest, and with nitrogen can put it further. Its conduction edge passes over up to as many empty levels that are spread over fewer than ten atoms.", "run_times": ["r²SCAN and HSE06 on the channel's crystal (4 atoms): 11 s on 16 vCPUs (Intel Xeon).", "melt, quench and vibrations of the glass with PET-MAD, 6 runs (122 atoms): 3,415 to 3,608 s each on 4 vCPUs (AMD EPYC).", "r²SCAN relaxation of the glass in the DFT code, 6 runs (122 atoms): 306 to 1,105 s each on 16 vCPUs (AMD EPYC, Intel Xeon).", "levels of the glass in the DFT code, once with HSE06 and twice with dielectric-dependent PBE0, 6 runs (122 atoms): 267 to 363 s each on 16 vCPUs (AMD EPYC).", "melt and quench of the insulator on the channel with PET-MAD, 10 runs (304 atoms): 1,252 to 2,907 s each on 16 vCPUs (AMD EPYC).", "r²SCAN relaxation of the stack in the DFT code, 10 runs (394 atoms): 636 to 1,874 s each on 16 vCPUs (Intel Xeon)."]}